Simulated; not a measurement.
{"subject": "A step of wet etching: the Si–Si bond of SiH₂(SiH₃)–SiH₃, attacked in water by water, with 4 further water molecules", "context": "The cluster is a free molecule that stands for one site of silicon, with no lattice to hold it. The etchant is met in rinses and every aqueous bath. Clusters and etchants are crossed systematically, so this needn't be a workable etch, and one step's rate isn't a film's etch rate.", "cluster_smiles": "[SiH3][SiH2:1][SiH3:2]", "etchant_smiles": "[OH2:3]", "numbered_atoms": "1 is the centre, 2 leaves it, and 3 or an atom like it attacks. Protons on N, O, S and halogens are free to move, so the names are of the starting forms.", "total_charge": 0, "method": {"search": "A learned potential (OrbMol-v2), with a correction for the solvent that we fitted to DFT, searched at random for the complexes, intermediates and saddles, with protons passing directly or by way of the other molecules. It kept only paths on which the named etchant breaks the named bond, though a water may bind the centre too, and which leave the cluster's other bonds whole. So an attack by another of the molecules, on another bond or on a capping group may be faster. Most of that search ran on a quicker network that we taught to copy the potential, which then refined the lowest. All structures are closed shells, so no path by way of radicals, or of the solid's own electrons and holes, was searched.", "structures_and_vibrations": "B3LYP-D4 in PySCF, in a C-PCM continuum of water with SMD's radii (but at least 2 Å for metals), then converged the lowest candidates, followed each saddle downhill to both its ends by relaxations in short steps, and gave the vibrations, by differences of its forces. Its basis is def2-SVP on H to F, and def2-TZVP on heavier atoms without the main groups' f functions, with diffuse functions on N, chalcogens and halogens. Every structure, vibration and energy here is from DFT or beyond. ", "energies": "Final energies are single points by PySCF, in the def2-TZVPD basis with density fitting, in SMD's continuum of water at 25 °C, with SMD18's radii for Br and I and at least 2 Å for each metal. Elements past Kr have def2's scalar-relativistic core potentials, and there is no other relativity, no spin–orbit coupling and no counterpoise correction. The second continuum is C-PCM, with 1.2 times the van der Waals radii (1.32 Å for H, and at least 2.4 Å for metals) and no surface tensions. The values in a vacuum are on the same structures. There most ions with two or more negative charges don't bind their last electrons, which only the basis holds in. CCSD(T) is a composite estimate of its basis limit in a vacuum, with ωB97M-V's solvation energy added: Hartree–Fock in quadruple zeta, MP2's correlation extrapolated from triple and quadruple zeta (both by PySCF), and Psi4's DLPNO-CCSD(T) less its local MP2 in triple zeta, with its normal cut-offs, but for a tight one on pairs and looser ones on triples. The bases are jun-cc-pV(n+d)Z for H, B to F and Al to Cl, cc-pwCVnZ for the d block, and aug-cc-pwCVnZ less its highest diffuse shell for the heavier p block, with core potentials from Cu on. The d block's outer cores and the heavier p block's d shells are correlated, and other cores are frozen. On 14 small reactions of ours, the local approximation was 0.014 eV (0.6% of their mean size) from canonical CCSD(T) on average, and at most 0.04 eV (3%), and bound every complex a little too weakly.", "charges_and_bond_orders": "Charges, Wiberg's bond orders (both in intrinsic atomic orbitals) and frontier levels are ωB97M-V's in SMD. Atoms are numbered by their lines in that point's own structure, and angles are in degrees.", "free_energies": "A free energy adds to each method's energy the zero-point and thermal terms of a rigid rotor and harmonic oscillator, with Grimme's free-rotor entropy for soft modes, at 1 mol/L. Each state is the lowest arrangement that was found for it, with no symmetry number or entropy of conformers, so values are for one bond. Changes of conformer and of hydrogen bonds, the moves of protons away from an intermediate's centre or within the reactants' and products' complexes, and a metal's uptake of water are all taken to be fast.", "barriers_and_rates": "The barrier is the largest rise in free energy along the path, from the separate reactants, their complex, or any intermediate that is reached before that rise's top. B3LYP-D4, with estimated thermal terms, judges which minima off the path are so reached. But where such a minimum seemed deep enough to raise the barrier, and its way in lay within about 30 kJ/mol of that top, ωB97M-V at 25 °C settles it for all methods. Every method's barrier is along the path that is lowest by ωB97M-V, which needn't be its own lowest. Rates are Eyring's, with no tunnelling or recrossing. The continuum is that of pure water at 25 °C at every temperature, which is a rough stand-in for a hot or concentrated bath, and its own entropy is counted in the energy. Bringing molecules together costs a gas's entropy here, so a barrier from the separate reactants probably grows too fast with temperature, by roughly 15 kJ/mol in 100 K, and these rates give no reliable activation energy."}, "known_errors": "These calculations missed their check against measurements, in every method. On 31 measured rates of molecules in water, ωB97M-V's barriers are 13 kJ/mol (17%) off on average, which is over a hundredfold in rate. It orders 49 of 53 clearly different pairs of molecules' rates rightly, but its differences are about as far off as the measured ones are large. Against 19 etch rates of Si, Ge and their compounds, each taken as one site's barrier, it's 27 kJ/mol (30%) off, and orders only 16 of 21 clear pairs rightly, so it doesn't predict selectivities. Its 22 activation energies are 30 kJ/mol (51%) too low on average. No molecule tested an oxidation, fluoride's attack on Si, or any bond of Si or Ge but Si–O, and nothing tested HfO₂, ZrO₂, a low-k film or any III–V compound but AlN. For Si–Si and Si–H bonds, ωB97M-V's barriers are 4 kJ/mol (5%) off on average against five etch rates of silicon, in baths with no oxidant. In our own tests, three new searches in place of the one, with an earlier and less thorough way of following them up, moved 102 barriers by 4 kJ/mol (6%) on average, 13 of them by over 10, and by at most 26. Converging and vibrating the structures again in a triple-zeta basis on every atom moved 21 smaller cases' barriers by 1.2 kJ/mol (1.4%) on average, and by at most 4. The forces leave out the grid's response. Adding it, on a finer grid, moved 34 structures' free energies by 0.3 kJ/mol on average (0.4% of a typical barrier), and by at most 3.", "separate_reactants": {"about": "The zero of every level is the cluster alone at 1 mol/L, and the etchant together with its waters at 11.1 mol/L, which is pure water's 55.3 shared among such clusters, each in the continuum.", "cluster": {"centre": "Si2", "centre's_charge": 0.2, "centre's_neighbours": [{"atoms": "Si2–Si3", "group": "SiH₃, which leaves", "length_ang": 2.348, "bond_order": 1.01, "charge": 0.4}, {"atoms": "Si2–Si1", "group": "SiH₃", "length_ang": 2.347, "bond_order": 1.01, "charge": 0.4, "angle_from_the_leaving_atom": 111}, {"atoms": "Si2–H7", "group": "H", "length_ang": 1.489, "bond_order": 0.96, "charge": -0.11, "angle_from_the_leaving_atom": 110}, {"atoms": "Si2–H8", "group": "H", "length_ang": 1.489, "bond_order": 0.96, "charge": -0.11, "angle_from_the_leaving_atom": 110}], "highest_filled_eV": -9.796, "lowest_empty_eV": 1.121}, "etchant_with_its_waters": {"molecules": "5 H₂O", "highest_filled_eV": -11.423, "imaginary_modes_counted_as_real_per_cm": ["6i"]}}, "mechanism": "direct: no adduct of the new group was found to lie on the path", "lowest_path_found": [{"point": "the reactants' complex", "molecules": "Si₃H₈ + 5 H₂O", "free_energy_at_25_C_kJ_per_mol": {"ωB97M-V": 26.5, "PBE0-D3(BJ)": 26.2, "r²SCAN-D4": 25.8, "LC-ωPBE-D3(BJ)": 25.7, "CCSD(T)": 29.6, "ωB97M-V in C-PCM": 33.1}, "energy_without_thermal_terms_by_ωB97M-V_kJ_per_mol": -21.5, "centre": "Si2", "centre's_charge": 0.19, "centre's_neighbours": [{"atoms": "Si2–Si3", "group": "SiH₃, which leaves", "length_ang": 2.347, "bond_order": 1.01, "charge": 0.4}, {"atoms": "Si2–Si1", "group": "SiH₃", "length_ang": 2.347, "bond_order": 1.01, "charge": 0.4, "angle_from_the_leaving_atom": 111}, {"atoms": "Si2–H12", "group": "H", "length_ang": 1.483, "bond_order": 0.96, "charge": -0.11, "angle_from_the_leaving_atom": 110}, {"atoms": "Si2–H13", "group": "H", "length_ang": 1.49, "bond_order": 0.96, "charge": -0.11, "angle_from_the_leaving_atom": 109}]}, {"point": "saddle 1", "what": "Between the two ends of its descents, Si2–O8 forms, Si2–Si3 breaks, H17 moves from O5 to O6, H18 moves from O8 to O4, H19 moves from O4 to O5 and H21 moves from O6 to Si3.", "unstable_mode_per_cm": "469i", "that_mode_mostly_changes": ["O6–H17", "O5–H17"], "free_energy_at_25_C_kJ_per_mol": {"ωB97M-V": 127.9, "PBE0-D3(BJ)": 122.8, "r²SCAN-D4": 119.2, "LC-ωPBE-D3(BJ)": 135.7, "CCSD(T)": 148.8, "ωB97M-V in C-PCM": 142.5}, "energy_without_thermal_terms_by_ωB97M-V_kJ_per_mol": 84.7, "centre": "Si2", "centre's_charge": 0.68, "centre's_neighbours": [{"atoms": "Si2–Si3", "group": "SiH₃, which leaves", "length_ang": 2.911, "bond_order": 0.42, "charge": -0.11}, {"atoms": "Si2–Si1", "group": "SiH₃", "length_ang": 2.336, "bond_order": 0.97, "charge": 0.32, "angle_from_the_leaving_atom": 80}, {"atoms": "Si2–O8", "group": "OH", "length_ang": 1.752, "bond_order": 0.54, "charge": -0.91, "hydrogen_bonds_accepted": 1, "angle_from_the_leaving_atom": 175}, {"atoms": "Si2–H12", "group": "H", "length_ang": 1.486, "bond_order": 0.9, "charge": -0.16, "angle_from_the_leaving_atom": 74}, {"atoms": "Si2–H13", "group": "H", "length_ang": 1.478, "bond_order": 0.91, "charge": -0.17, "angle_from_the_leaving_atom": 85}], "other_changing_bonds": [{"atoms": "O4–H19", "length_ang": 1.569, "bond_order": 0.17}, {"atoms": "O5–H17", "length_ang": 1.18, "bond_order": 0.45}, {"atoms": "O5–H19", "length_ang": 1.022, "bond_order": 0.66}, {"atoms": "O6–H17", "length_ang": 1.239, "bond_order": 0.39}]}, {"point": "the products' complex", "molecules": "Si₂H₆O + SiH₄ + 4 H₂O", "free_energy_at_25_C_kJ_per_mol": {"ωB97M-V": -42.4, "PBE0-D3(BJ)": -23.5, "r²SCAN-D4": -35.1, "LC-ωPBE-D3(BJ)": -32.3, "CCSD(T)": -33.9, "ωB97M-V in C-PCM": -40.1}, "energy_without_thermal_terms_by_ωB97M-V_kJ_per_mol": -82.9, "centre": "Si2", "centre's_charge": 0.86, "centre's_neighbours": [{"atoms": "Si2–Si3", "group": "SiH₄, which leaves", "length_ang": 4.165, "bond_order": 0, "charge": 0.56}, {"atoms": "Si2–Si1", "group": "SiH₃", "length_ang": 2.355, "bond_order": 0.97, "charge": 0.34}, {"atoms": "Si2–O8", "group": "OH", "length_ang": 1.659, "bond_order": 0.75, "charge": -0.89, "hydrogen_bonds_accepted": 1}, {"atoms": "Si2–H12", "group": "H", "length_ang": 1.484, "bond_order": 0.93, "charge": -0.16}, {"atoms": "Si2–H13", "group": "H", "length_ang": 1.49, "bond_order": 0.9, "charge": -0.17}]}], "barrier": {"at_25_C_kJ_per_mol": {"ωB97M-V": 127.9, "PBE0-D3(BJ)": 122.8, "r²SCAN-D4": 119.2, "LC-ωPBE-D3(BJ)": 135.7, "CCSD(T)": 148.8, "ωB97M-V in C-PCM": 142.5}, "range_over_the_methods_kJ_per_mol": 29.6, "that_range_as_percent_of_ωB97M-V's_barrier": 23, "by_ωB97M-V_it_runs": "from the separate reactants to saddle 1", "its_parts_by_ωB97M-V_kJ_per_mol": {"energy_in_a_vacuum": 135.0, "the_continuum": -50.3, "zero_point_energy": -4.5, "thermal_enthalpy": -1.3, "minus_T_times_entropy": 49.0}, "the_same_rise_by_the_structures'_B3LYP-D4_kJ_per_mol": 148.4}, "rates": [{"celsius": 25, "barrier_by_ωB97M-V_kJ_per_mol": 127.9, "log10_of_the_rate_per_second_in_pure_water": {"ωB97M-V": -9.6, "PBE0-D3(BJ)": -8.7, "r²SCAN-D4": -8.1, "LC-ωPBE-D3(BJ)": -11.0, "CCSD(T)": -13.3, "ωB97M-V in C-PCM": -12.2}}, {"celsius": 80, "barrier_by_ωB97M-V_kJ_per_mol": 137.4, "log10_of_the_rate_per_second_in_pure_water": {"ωB97M-V": -7.4, "PBE0-D3(BJ)": -6.7, "r²SCAN-D4": -6.2, "LC-ωPBE-D3(BJ)": -8.6, "CCSD(T)": -10.5, "ωB97M-V in C-PCM": -9.6}}, {"celsius": 160, "barrier_by_ωB97M-V_kJ_per_mol": 151.1, "log10_of_the_rate_per_second_in_pure_water": {"ωB97M-V": -5.3, "PBE0-D3(BJ)": -4.7, "r²SCAN-D4": -4.2, "LC-ωPBE-D3(BJ)": -6.2, "CCSD(T)": -7.8, "ωB97M-V in C-PCM": -7.0}}], "another_path": {"mechanism": "direct: no adduct of the new group was found to lie on the path", "points": ["the reactants' complex", {"point": "saddle 2", "what": "Between the two ends of its descents, Si2–O8 forms, Si2–Si3 breaks, H18 moves from O8 to O4 and H24 moves from O4 to O7.", "unstable_mode_per_cm": "482i", "that_mode_mostly_changes": ["O4–H24", "O7–H24"], "free_energy_at_25_C_kJ_per_mol": {"ωB97M-V": 128.9, "PBE0-D3(BJ)": 122.7, "r²SCAN-D4": 118.0, "LC-ωPBE-D3(BJ)": 136.5, "CCSD(T)": 148.2, "ωB97M-V in C-PCM": 139.6}, "energy_without_thermal_terms_by_ωB97M-V_kJ_per_mol": 87.1, "centre": "Si2", "centre's_charge": 0.67, "centre's_neighbours": [{"atoms": "Si2–Si3", "group": "SiH₃, which leaves", "length_ang": 2.852, "bond_order": 0.47, "charge": -0.09}, {"atoms": "Si2–Si1", "group": "SiH₃", "length_ang": 2.333, "bond_order": 0.98, "charge": 0.33, "angle_from_the_leaving_atom": 82}, {"atoms": "Si2–O8", "group": "OH", "length_ang": 1.765, "bond_order": 0.52, "charge": -0.88, "hydrogen_bonds_accepted": 1, "angle_from_the_leaving_atom": 172}, {"atoms": "Si2–H12", "group": "H", "length_ang": 1.488, "bond_order": 0.89, "charge": -0.17, "angle_from_the_leaving_atom": 73}, {"atoms": "Si2–H13", "group": "H", "length_ang": 1.479, "bond_order": 0.91, "charge": -0.17, "angle_from_the_leaving_atom": 87}], "other_changing_bonds": [{"atoms": "O4–H18", "length_ang": 1.025, "bond_order": 0.66}, {"atoms": "O4–H24", "length_ang": 1.239, "bond_order": 0.39}, {"atoms": "O7–H24", "length_ang": 1.179, "bond_order": 0.45}, {"atoms": "O8–H18", "length_ang": 1.534, "bond_order": 0.18}]}, {"point": "intermediate 1", "what": "an intermediate with the bond broken and a new group on the centre", "molecules": "Si₂H₆O + SiH₃⁻ + H₃O⁺ + 3 H₂O", "free_energy_at_25_C_kJ_per_mol": {"ωB97M-V": 123.5, "PBE0-D3(BJ)": 120.8, "r²SCAN-D4": 114.5, "LC-ωPBE-D3(BJ)": 138.3, "CCSD(T)": 139.6, "ωB97M-V in C-PCM": 136.8}, "energy_without_thermal_terms_by_ωB97M-V_kJ_per_mol": 73.4, "centre": "Si2", "centre's_charge": 0.84, "centre's_neighbours": [{"atoms": "Si2–Si3", "group": "SiH₃, which leaves", "length_ang": 4.084, "bond_order": 0.03, "charge": -0.21}, {"atoms": "Si2–Si1", "group": "SiH₃", "length_ang": 2.353, "bond_order": 0.97, "charge": 0.33, "angle_from_the_leaving_atom": 70}, {"atoms": "Si2–O8", "group": "OH", "length_ang": 1.672, "bond_order": 0.73, "charge": -0.89, "hydrogen_bonds_accepted": 1, "angle_from_the_leaving_atom": 47}, {"atoms": "Si2–H12", "group": "H", "length_ang": 1.488, "bond_order": 0.91, "charge": -0.17, "angle_from_the_leaving_atom": 105}, {"atoms": "Si2–H13", "group": "H", "length_ang": 1.485, "bond_order": 0.93, "charge": -0.15, "angle_from_the_leaving_atom": 144}]}, {"point": "saddle 3", "what": "Between the two ends of its descents, H17 moves from O4 to O8 and H26 moves from O8 to Si3.", "unstable_mode_per_cm": "770i", "that_mode_mostly_changes": ["Si3–H26", "O8–H26"], "free_energy_at_25_C_kJ_per_mol": {"ωB97M-V": 121.7, "PBE0-D3(BJ)": 116.2, "r²SCAN-D4": 106.2, "LC-ωPBE-D3(BJ)": 133.3, "CCSD(T)": 137.6, "ωB97M-V in C-PCM": 134.5}, "energy_without_thermal_terms_by_ωB97M-V_kJ_per_mol": 79.2, "note": "By ωB97M-V, with the thermal terms, it lies under a neighbouring minimum, and so is no barrier from that side.", "centre": "Si2", "centre's_charge": 0.84, "centre's_neighbours": [{"atoms": "Si2–Si3", "group": "SiH₃, which leaves", "length_ang": 4.034, "bond_order": 0, "charge": -0.08}, {"atoms": "Si2–Si1", "group": "SiH₃", "length_ang": 2.355, "bond_order": 0.96, "charge": 0.32, "angle_from_the_leaving_atom": 71}, {"atoms": "Si2–O8", "group": "OH", "length_ang": 1.66, "bond_order": 0.76, "charge": -0.92, "hydrogen_bonds_accepted": 1, "angle_from_the_leaving_atom": 45}, {"atoms": "Si2–H12", "group": "H", "length_ang": 1.49, "bond_order": 0.91, "charge": -0.17, "angle_from_the_leaving_atom": 108}, {"atoms": "Si2–H13", "group": "H", "length_ang": 1.488, "bond_order": 0.93, "charge": -0.16, "angle_from_the_leaving_atom": 142}], "other_changing_bonds": [{"atoms": "Si3–H26", "length_ang": 1.934, "bond_order": 0.43}, {"atoms": "O4–H17", "length_ang": 1.044, "bond_order": 0.62}, {"atoms": "O8–H17", "length_ang": 1.483, "bond_order": 0.21}, {"atoms": "O8–H26", "length_ang": 1.153, "bond_order": 0.48}]}, "the products' complex"], "barrier_at_25_C_kJ_per_mol": {"ωB97M-V": 128.9, "PBE0-D3(BJ)": 122.7, "r²SCAN-D4": 118.0, "LC-ωPBE-D3(BJ)": 138.3, "CCSD(T)": 148.2, "ωB97M-V in C-PCM": 139.6}}, "net_reaction": {"about": "That bond's reaction with the neutral reagent, between separate molecules in the continuum with no explicit water, each at 1 mol/L but for water, which is pure. Against eight measured equilibria, ωB97M-V's net reactions are 28 kJ/mol (109%) too favourable for the four in which HF replaces a borate's OH, and 6 (47%) off on average for the rest.", "smiles": "O + [SiH3][SiH2][SiH3] >> O[SiH2][SiH3] + [SiH4]", "free_energy_at_25_C_kJ_per_mol": {"ωB97M-V": -72.9, "PBE0-D3(BJ)": -51.1, "r²SCAN-D4": -63.9, "LC-ωPBE-D3(BJ)": -58.8, "CCSD(T)": -66.5, "ωB97M-V in C-PCM": -77.0}, "energy_without_thermal_terms_by_ωB97M-V_kJ_per_mol": -57.0}, "other_saddles_or_held_points": {"about": "These are the structures' own B3LYP-D4 energies, with no thermal terms, above the reactants' complex. None is on the paths above.", "list": [{"between": ["the reactants' complex", "an adduct"], "is_a_saddle": true, "energy_kJ_per_mol": 97.6, "changing_bonds_ang": ["Si–O 1.99", "O–H 1.45", "O–H 1.06", "O–H 1.22", "O–H 1.20"]}, {"between": ["intermediate 1", "an adduct"], "is_a_saddle": false, "energy_kJ_per_mol": 119.2, "changing_bonds_ang": ["Si–Si 3.82"]}]}, "starts_in_the_search": 8123, "series": ["Si–SiH₃, with H or SiH₃ on the centre, in which what changes is the number of SiH₃ groups on the centre", "Si(SiH₃)–SiH₃, with H or OH on the centre, in which what changes is the number of OH groups on the centre", "Si(SiH₃)–SiH₃, with H or F on the centre, in which what changes is the number of F groups on the centre", "MH₂ with two M′H₃ groups, one of which leaves, in which what changes is the elements M and M′", "SiH₂(SiH₃)–SiH₃ with each etchant"], "structures_ang": {"the separate cluster": ["Si 0.111 -1.782 0.814", "Si -0.860 0.305 0.353", "Si 0.521 1.559 -1.073", "H 0.327 -2.533 -0.451", "H 1.427 -1.596 1.481", "H -0.759 -2.597 1.703", "H -2.189 0.105 -0.289", "H -1.071 1.049 1.626", "H -0.070 2.893 -1.359", "H 0.709 0.839 -2.360", "H 1.854 1.757 -0.445"], "the reactants' complex": ["Si 1.079 2.623 -0.790", "Si 1.810 0.409 -0.516", "Si 1.692 -0.753 -2.552", "O -2.050 -0.021 -1.024", "O -0.365 0.340 3.042", "O -0.416 -2.293 2.315", "O -1.968 1.555 1.197", "O -0.969 -2.429 -0.356", "H 0.983 3.329 0.515", "H -0.253 2.655 -1.447", "H 2.040 3.361 -1.652", "H 0.989 -0.280 0.510", "H 3.222 0.421 -0.041", "H 2.066 -2.182 -2.384", "H 0.316 -0.685 -3.110", "H 2.623 -0.139 -3.536", "H -2.013 0.576 -0.232", "H -1.581 0.455 -1.725", "H -0.333 -0.616 2.779", "H 0.541 0.662 2.920", "H -0.604 -2.364 1.344", "H 0.442 -2.728 2.437", "H -2.842 1.624 1.609", "H -1.394 1.126 1.882", "H -1.358 -1.558 -0.631", "H -1.655 -3.085 -0.554"], "saddle 1": ["Si 0.598 -0.964 1.605", "Si -0.358 -1.832 -0.342", "Si 2.252 -1.067 -1.379", "O -3.114 -0.092 0.980", "O -2.078 1.869 -0.357", "O 0.172 1.681 -1.217", "O 1.775 3.066 0.369", "O -1.933 -2.394 0.178", "H 1.942 -1.551 1.863", "H 0.751 0.513 1.520", "H -0.217 -1.226 2.835", "H 0.255 -3.076 -0.875", "H -0.891 -0.896 -1.354", "H 3.226 0.096 -1.275", "H 2.359 -1.348 -2.868", "H 3.129 -2.179 -0.843", "H -0.980 1.729 -0.764", "H -2.754 -0.987 0.735", "H -2.442 1.069 0.164", "H -2.947 0.002 1.930", "H 0.521 0.758 -1.209", "H 0.792 2.210 -0.629", "H 2.670 3.150 0.003", "H 1.888 2.537 1.176", "H -2.678 2.013 -1.108", "H -1.938 -3.084 0.860"], "the products' complex": ["Si 1.884 1.096 2.822", "Si 1.352 -1.069 2.062", "Si 1.295 1.327 -1.344", "O -2.060 -1.284 -2.740", "O -0.006 -2.490 -1.397", "O -2.817 0.939 -1.357", "O -1.908 0.557 1.170", "O 0.167 -1.050 0.902", "H 2.707 1.846 1.838", "H 0.639 1.869 3.078", "H 2.648 1.002 4.097", "H 2.531 -1.727 1.445", "H 0.927 -1.894 3.229", "H 2.363 0.427 -0.846", "H 0.352 0.568 -2.197", "H 1.914 2.411 -2.148", "H -2.771 -1.939 -2.808", "H -1.324 -1.748 -2.264", "H 0.818 -2.351 -1.887", "H 0.102 -1.970 -0.562", "H -2.539 0.141 -1.877", "H -2.379 1.687 -1.791", "H -1.605 1.411 1.515", "H -0.621 -0.437 1.012", "H -2.238 0.748 0.252", "H 0.570 1.929 -0.202"], "saddle 2": ["Si 1.174 -0.802 2.027", "Si 0.384 -1.402 -0.085", "Si 3.070 -0.804 -0.839", "O -3.420 -0.835 -0.571", "O -1.074 2.117 0.806", "O 1.268 2.168 -0.575", "O -2.946 1.519 -0.846", "O -1.263 -1.959 0.219", "H 1.570 0.630 2.086", "H 0.186 -1.012 3.134", "H 2.370 -1.618 2.377", "H 0.955 -2.645 -0.671", "H -0.032 -0.347 -1.036", "H 3.883 -1.948 -0.270", "H 4.087 0.321 -0.714", "H 3.198 -1.098 -2.323", "H -2.190 1.780 -0.203", "H -2.567 -1.314 -0.266", "H -1.205 2.985 1.217", "H -3.680 -1.234 -1.418", "H 1.639 1.260 -0.560", "H 1.957 2.716 -0.168", "H -2.622 1.694 -1.746", "H -3.169 0.366 -0.739", "H -0.198 2.170 0.340", "H -1.376 -2.707 0.826"], "intermediate 1": ["Si 1.251 2.770 0.148", "Si 1.060 1.837 -2.003", "Si 2.065 -1.081 0.671", "O -1.673 -0.666 -1.592", "O -1.459 -2.841 -0.250", "O -2.485 0.642 0.457", "O -1.289 -1.278 2.022", "O 0.727 0.200 -1.927", "H 0.088 2.370 0.986", "H 1.255 4.256 0.043", "H 2.499 2.355 0.839", "H 2.304 2.077 -2.784", "H -0.073 2.461 -2.733", "H 3.472 -0.763 1.153", "H 2.091 -2.586 0.900", "H 1.340 -0.702 1.966", "H -0.728 -0.323 -1.785", "H -1.564 -1.587 -1.145", "H -1.382 -2.418 0.640", "H -0.616 -3.300 -0.389", "H -2.033 -0.069 -0.833", "H -2.088 0.044 1.137", "H -0.339 -1.066 2.136", "H -1.602 -1.546 2.901", "H -2.029 1.492 0.566", "H 1.206 -0.278 -1.125"], "saddle 3": ["Si 1.291 2.802 0.132", "Si 1.027 1.836 -1.999", "Si 2.000 -1.053 0.643", "O -1.599 -0.669 -1.596", "O -1.440 -2.868 -0.256", "O -2.443 0.652 0.451", "O -1.361 -1.324 2.041", "O 0.753 0.203 -1.884", "H 0.134 2.455 1.003", "H 1.341 4.286 0.010", "H 2.535 2.361 0.816", "H 2.227 2.117 -2.836", "H -0.146 2.461 -2.668", "H 3.426 -0.753 1.053", "H 1.992 -2.561 0.786", "H 1.298 -0.681 1.943", "H -0.632 -0.316 -1.766", "H -1.505 -1.589 -1.155", "H -1.397 -2.454 0.639", "H -0.597 -3.338 -0.361", "H -1.974 -0.078 -0.847", "H -2.095 0.031 1.135", "H -0.421 -1.113 2.203", "H -1.718 -1.597 2.901", "H -1.947 1.476 0.581", "H 1.252 -0.287 -0.968"]}, "run_times": ["search by a learned potential (OrbMol-v2) plus a model of solvation (26 atoms): 755 s on 32 vCPUs (AMD EPYC).", "convergence of saddles, with the descents to their ends, by B3LYP-D4 in C-PCM water, in PySCF, 5 runs (26 atoms): 427 to 1,929 s each on 8 vCPUs (AMD EPYC, Intel Xeon).", "relaxation of the lowest candidates by B3LYP-D4 in C-PCM water, in PySCF, 3 runs (26 atoms): 286 to 343 s each on 8 vCPUs (AMD EPYC, Intel Xeon).", "vibrations by B3LYP-D4 in C-PCM water, in PySCF, 6 runs (26 atoms): 552 to 655 s each on 16 vCPUs (AMD EPYC, Intel Xeon).", "def2-TZVPD single points in PySCF, in four functionals in SMD water, and in ωB97M-V also in C-PCM and a vacuum, 13 runs (3 to 26 atoms): 18 to 714 s each on 4 vCPUs (AMD EPYC, Intel Xeon).", "search by a learned potential (OrbMol-v2) plus a model of solvation, 2 runs (11 to 15 atoms): 46 to 538 s each on 16 vCPUs (AMD EPYC).", "relaxation of the lowest candidates by B3LYP-D4 in C-PCM water, in PySCF, 5 runs (3 to 15 atoms): 15 to 165 s each on 4 vCPUs (AMD EPYC).", "vibrations by B3LYP-D4 in C-PCM water, in PySCF, 5 runs (3 to 15 atoms): 7 to 242 s each on 4 vCPUs (AMD EPYC).", "search by a learned potential (OrbMol-v2) plus a model of solvation, 3 runs (3 to 9 atoms): 10 to 26 s each on 4 vCPUs (AMD EPYC)."]}